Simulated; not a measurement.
{"material": "amorphous SiO₂/largely crystalline HfO₂ with an oxide layer of 75% Ce and 25% Ga", "family": "dipole layers between amorphous silica and largely crystalline hafnia", "design": {"dopant": "Ce", "codopant": "Ga", "share": 25}, "added_cations_1e14_per_cm2": {"Ce": 5.44, "Ga": 1.81}, "method": "Learned potentials made this structure. NEP89 quenched the two films, and PET-MAD relaxed them, and then, with every mass set to 25 u, melted the middle of the stack at 5000 K, held it at 3200 K for 4.5 ps, cooled it to 1400 K in 9 ps and then to 100 K, and relaxed it. r²SCAN at 500 eV (PAW, Γ point, dipole correction) then relaxed it for up to 12 steps, towards 0.12 eV/Å. Atoms tagged 0 stayed where the potentials put them, and those tagged 2 moved as one body. The undoped stacks' and crystalline oxides' values were calculated beforehand in the DFT code, with the same PAW files. A threshold shift is the vacuum step of a blank, which is the same stack with a layer of HfO₂, less this stack's.", "check_against_measurements": "This method missed its check: for six elements, differences between mean shifts were 0.32 V off, where 0.25 was allowed and predicting no change gives 0.44. That supports a large change's direction, and not its size. The other quantities are unchecked. No measured shift was compared for Ce. No measured shift was compared for Ga.", "limits": "There is no silicon channel, gate metal or fixed charge, and the layer was put at the interface by hand. The potentials have no explicit long-range electrostatics. PET-MAD's energies favour large dipoles more than r²SCAN's do, so it probably exaggerates differences between layers. The slab's free faces can set its gap. The melt's height is fixed by an assumed volume for each oxide, which the added thickness mostly repeats.", "note": "This is one small glass. Its step scatters from glass to glass by 0.6 to 1.2 V, depending on the layer, so only the mean of many is a prediction. A state's shares are as the DFT code divides it among the atoms, and another division would give other shares.", "zero_of_the_shifts": "The blank only adds HfO₂ to HfO₂, which should shift nothing, yet its vacuum step lies 0.26 ± 0.05 V from that of the stack with no layer, for an unknown cause. So the zero of these shifts is unsure by about that much, and those from the blank were mostly more negative than the measured ones.", "threshold_shift_of_all_cells_V": {"mean": -0.463, "standard_error": 0.065, "cells": 123, "mean_from_the_stack_with_no_layer": -0.201}, "r2SCAN": {"vacuum_step_hafnia_less_silica_eV": 0.688, "slab_gap_eV": 0.268, "highest_filled_state_shares": {"O": 0.95, "Si": 0.0, "Hf": 0.05, "Ce": 0.0, "Ga": 0.0}, "lowest_empty_state_shares": {"O": 0.04, "Si": 0.0, "Hf": 0.0, "Ce": 0.96, "Ga": 0.0}, "threshold_shift_V": -1.859, "largest_force_left_eV_per_angstrom": 0.082, "dopants": {"Ce": {"effective_coordination_number": 4.7, "oxygen_bond_angstrom": 2.205, "share_of_its_oxygens_on_Si": 0.4, "share_of_its_oxygens_on_Hf": 0.56}, "Ga": {"effective_coordination_number": 3.85, "oxygen_bond_angstrom": 1.84, "share_of_its_oxygens_on_Si": 0.25, "share_of_its_oxygens_on_Hf": 0.62}}, "Si_O_Si_bridges": 41, "oxygens_on_one_Si": 14, "O_O_bonds": 0}, "structure_from_the_learned_potentials": {"cell_angstrom": [10.5, 10.5, 29.0], "elements": "O O O O O Si Si O O O O O O O Si O O Si O O O Si Si Si Si O O Si O O O Si O Si O O O O O O O Si O O O Si O Si O O Si Si O O Si O Si O O Si Si O O O Si O Si O O Si O Si Hf Hf Hf Hf Hf O O O O Hf O O Hf O Hf Hf Hf O O O O Hf O Hf O O O O O O O O O O O O O O O Hf Hf O Hf O Hf O O O Hf O Hf O O O O Hf O Hf O Hf Hf Hf O O O O O O O O O Hf Ce O Ce O Ga O Ce O O O O O O Ga Ce Ce O O O O Ce O O", "tags": "11101111001111100001111010001011000001101101100001000001001011000110000121212121212221212211122211122221221121121221221211112211111121221221221111111111111111111111111", "positions_angstrom": [[5.065, 0.341, 10.512], [2.646, 7.581, 10.406], [2.931, 5.934, 12.463], [6.349, 4.383, 5.662], [6.561, 9.078, 8.927], [9.504, 8.633, 13.651], [3.682, 7.066, 11.582], [2.779, 4.44, 9.594], [3.03, 7.819, 6.015], [0.044, 4.913, 8.393], [10.324, 0.446, 9.767], [2.12, 4.571, 14.529], [7.534, 0.09, 10.501], [5.004, 6.413, 10.928], [3.49, 0.821, 10.497], [4.617, 9.996, 6.183], [5.6, 1.878, 5.669], [1.66, 4.864, 8.449], [2.139, 3.711, 7.417], [7.656, 6.773, 16.835], [7.277, 7.89, 11.336], [6.246, 0.05, 9.447], [2.48, 8.798, 9.353], [7.954, 4.515, 5.927], [6.618, 6.444, 10.852], [3.749, 8.804, 8.364], [10.024, 2.492, 7.348], [2.183, 3.877, 5.796], [5.009, 3.483, 10.356], [4.959, 3.397, 7.742], [10.387, 9.337, 14.872], [2.029, 3.167, 15.347], [3.728, 3.622, 5.366], [8.817, 10.15, 6.063], [9.662, 0.844, 5.331], [1.021, 2.878, 5.201], [1.15, 9.013, 8.361], [2.352, 10.015, 13.503], [6.769, 6.443, 9.228], [2.187, 6.271, 7.854], [2.126, 2.127, 14.046], [3.138, 0.877, 13.625], [5.723, 0.973, 8.141], [9.311, 8.604, 9.837], [2.499, 10.105, 10.298], [6.803, 7.678, 8.214], [1.872, 5.429, 5.387], [10.202, 9.527, 8.845], [5.679, 7.827, 7.045], [1.156, 2.468, 10.922], [5.149, 3.364, 6.114], [10.038, 2.383, 5.72], [9.385, 9.998, 7.564], [8.171, 4.303, 7.542], [5.798, 0.552, 6.559], [3.319, 1.872, 9.28], [9.48, 3.697, 8.29], [8.848, 3.365, 5.18], [5.224, 6.304, 18.145], [4.233, 8.568, 6.85], [8.274, 9.143, 11.007], [9.296, 3.012, 9.725], [7.244, 10.468, 6.18], [8.555, 5.945, 5.41], [9.135, 7.288, 6.129], [3.478, 1.409, 12.031], [4.022, 3.336, 9.095], [8.223, 7.359, 7.488], [0.26, 7.228, 6.307], [1.817, 6.752, 6.343], [8.934, 8.699, 5.328], [10.188, 1.858, 10.598], [0.778, 1.554, 23.383], [9.031, 7.935, 16.338], [3.372, 3.305, 22.298], [10.025, 8.632, 19.593], [8.62, 6.804, 22.275], [0.878, 3.52, 19.586], [2.256, 5.053, 22.003], [5.039, 8.573, 15.499], [7.501, 5.055, 21.99], [4.23, 7.167, 14.497], [4.743, 3.309, 23.772], [7.185, 10.299, 23.808], [6.037, 1.553, 23.394], [8.702, 10.467, 20.039], [3.373, 6.806, 22.296], [9.185, 3.538, 16.571], [8.618, 10.304, 22.274], [1.929, 3.302, 23.82], [0.666, 3.046, 16.169], [0.7, 6.732, 19.57], [8.826, 9.18, 17.896], [6.038, 5.054, 23.392], [9.987, 3.304, 23.75], [0.782, 5.052, 23.385], [3.65, 8.697, 17.98], [1.254, 1.463, 18.266], [0.084, 6.709, 16.162], [4.782, 1.561, 21.813], [4.783, 8.555, 21.812], [7.186, 6.805, 23.806], [1.928, 6.805, 23.812], [4.485, 0.901, 14.528], [7.502, 8.554, 21.988], [10.03, 1.558, 21.794], [3.838, 1.163, 18.009], [6.628, 1.739, 19.282], [10.03, 8.558, 21.795], [8.213, 8.236, 14.53], [9.468, 4.86, 17.832], [6.039, 8.552, 23.39], [0.662, 5.995, 14.439], [7.186, 3.306, 23.808], [0.781, 8.556, 23.383], [3.473, 6.959, 20.104], [3.371, 10.308, 22.295], [4.742, 10.308, 23.767], [4.269, 8.059, 12.702], [1.927, 10.305, 23.816], [4.809, 1.407, 19.758], [8.772, 6.868, 20.14], [7.606, 0.432, 18.211], [0.73, 10.265, 19.983], [9.988, 6.806, 23.75], [4.742, 6.806, 23.772], [7.162, 2.852, 13.757], [4.693, 10.163, 16.606], [5.174, 5.557, 15.242], [2.463, 3.067, 18.342], [0.93, 8.704, 18.006], [9.925, 5.107, 19.732], [8.619, 3.305, 22.275], [10.216, 1.724, 19.662], [2.254, 1.557, 22.0], [10.03, 5.053, 21.797], [3.594, 10.285, 20.179], [2.257, 8.558, 22.002], [4.78, 5.059, 21.812], [7.066, 3.944, 16.535], [9.986, 10.31, 23.749], [7.501, 1.554, 21.997], [9.078, 1.845, 17.796], [2.222, 10.216, 18.541], [5.967, 2.606, 12.033], [2.583, 10.248, 16.314], [5.554, 2.865, 15.427], [4.605, 3.442, 13.238], [1.718, 9.265, 15.054], [9.501, 4.615, 14.721], [8.948, 4.04, 12.706], [6.339, 1.005, 16.479], [2.305, 7.429, 15.024], [2.333, 4.935, 17.666], [3.339, 2.993, 16.278], [9.096, 9.516, 12.343], [5.934, 9.712, 18.329], [6.249, 5.717, 16.749], [2.37, 3.835, 12.189], [5.205, 7.891, 19.481], [10.347, 7.321, 13.192], [0.43, 4.743, 12.483], [8.932, 3.303, 20.213], [3.662, 3.049, 19.949], [2.256, 6.873, 18.085], [7.285, 5.163, 11.591], [9.305, 2.018, 11.964]]}, "structure_after_r2SCAN": {"cell_angstrom": [10.5, 10.5, 29.0], "elements": "O O O O O Si Si O O O O O O O Si O O Si O O O Si Si Si Si O O Si O O O Si O Si O O O O O O O Si O O O Si O Si O O Si Si O O Si O Si O O Si Si O O O Si O Si O O Si O Si Hf Hf Hf Hf Hf O O O O Hf O O Hf O Hf Hf Hf O O O O Hf O Hf O O O O O O O O O O O O O O O Hf Hf O Hf O Hf O O O Hf O Hf O O O O Hf O Hf O Hf Hf Hf O O O O O O O O O Hf Ce O Ce O Ga O Ce O O O O O O Ga Ce Ce O O O O Ce O O", "tags": "11101111001111100001111010001011000001101101100001000001001011000110000121212121212221212211122211122221221121121221221211112211111121221221221111111111111111111111111", "positions_angstrom": [[4.978, 0.333, 10.504], [2.591, 7.571, 10.372], [2.85, 6.029, 12.487], [6.349, 4.383, 5.662], [6.53, 9.085, 8.919], [9.199, 8.802, 13.655], [3.619, 7.131, 11.582], [2.795, 4.455, 9.592], [3.03, 7.819, 6.015], [0.044, 4.913, 8.393], [10.283, 0.461, 9.765], [1.697, 4.676, 14.461], [7.478, 0.147, 10.45], [4.952, 6.481, 10.958], [3.405, 0.84, 10.471], [4.617, 9.996, 6.183], [5.6, 1.878, 5.669], [1.66, 4.864, 8.449], [2.139, 3.711, 7.417], [7.254, 6.993, 16.754], [7.21, 7.973, 11.307], [6.185, 0.054, 9.445], [2.468, 8.797, 9.339], [7.954, 4.515, 5.927], [6.563, 6.52, 10.859], [3.749, 8.804, 8.364], [10.024, 2.492, 7.348], [2.183, 3.877, 5.796], [5.046, 3.402, 10.376], [4.959, 3.397, 7.742], [10.063, 9.53, 14.855], [1.582, 3.265, 15.27], [3.728, 3.622, 5.366], [8.817, 10.15, 6.063], [9.662, 0.844, 5.331], [1.021, 2.878, 5.201], [1.15, 9.013, 8.361], [2.055, 10.111, 13.467], [6.728, 6.459, 9.237], [2.187, 6.271, 7.854], [1.803, 2.241, 13.952], [2.825, 0.98, 13.578], [5.723, 0.973, 8.141], [9.28, 8.626, 9.832], [2.445, 10.106, 10.275], [6.803, 7.678, 8.214], [1.872, 5.429, 5.387], [10.202, 9.527, 8.845], [5.679, 7.827, 7.045], [1.042, 2.552, 10.872], [5.149, 3.364, 6.114], [10.038, 2.383, 5.72], [9.385, 9.998, 7.564], [8.171, 4.303, 7.542], [5.798, 0.552, 6.559], [3.28, 1.895, 9.26], [9.48, 3.697, 8.29], [8.848, 3.365, 5.18], [4.799, 6.522, 18.171], [4.233, 8.568, 6.85], [8.217, 9.209, 10.961], [9.206, 3.003, 9.699], [7.244, 10.468, 6.18], [8.555, 5.945, 5.41], [9.135, 7.288, 6.129], [3.297, 1.44, 11.993], [4.045, 3.338, 9.121], [8.223, 7.359, 7.488], [0.26, 7.228, 6.307], [1.817, 6.752, 6.343], [8.934, 8.699, 5.328], [10.091, 1.876, 10.592], [0.19, 1.894, 23.369], [8.608, 8.208, 16.329], [2.785, 3.645, 22.284], [9.505, 8.928, 19.595], [8.033, 7.145, 22.261], [0.34, 3.859, 19.572], [1.668, 5.393, 21.989], [4.55, 8.751, 15.519], [6.913, 5.396, 21.977], [3.86, 7.32, 14.474], [4.156, 3.649, 23.758], [6.598, 10.639, 23.794], [5.45, 1.893, 23.381], [8.134, 10.754, 20.04], [2.786, 7.146, 22.282], [8.728, 3.713, 16.545], [8.031, 10.644, 22.26], [1.342, 3.642, 23.806], [0.17, 3.114, 15.99], [0.115, 7.028, 19.549], [8.347, 9.44, 17.879], [5.45, 5.394, 23.378], [9.4, 3.644, 23.736], [0.194, 5.392, 23.371], [3.185, 8.98, 18.027], [0.762, 1.787, 18.253], [-0.338, 6.972, 16.176], [4.195, 1.901, 21.799], [4.195, 8.895, 21.798], [6.599, 7.145, 23.792], [1.34, 7.145, 23.798], [4.167, 1.079, 14.473], [6.914, 8.894, 21.974], [9.442, 1.898, 21.78], [3.381, 1.404, 17.979], [6.066, 2.001, 19.249], [9.443, 8.898, 21.781], [7.849, 8.52, 14.482], [9.075, 5.042, 17.762], [5.452, 8.892, 23.376], [0.266, 6.166, 14.525], [6.598, 3.646, 23.794], [0.194, 8.896, 23.369], [2.908, 7.274, 20.073], [2.783, 10.648, 22.281], [4.154, 10.648, 23.753], [4.108, 8.2, 12.67], [1.339, 10.645, 23.802], [4.242, 1.772, 19.76], [8.173, 7.185, 20.092], [7.12, 0.681, 18.282], [0.177, 10.595, 19.946], [9.401, 7.146, 23.736], [4.154, 7.146, 23.758], [6.883, 2.934, 13.768], [4.231, 10.335, 16.672], [4.748, 5.718, 15.277], [1.903, 3.425, 18.322], [0.441, 8.991, 18.008], [9.298, 5.428, 19.719], [8.031, 3.645, 22.261], [9.715, 2.067, 19.672], [1.667, 1.897, 21.986], [9.442, 5.393, 21.783], [3.022, 10.654, 20.169], [1.669, 8.898, 21.988], [4.193, 5.399, 21.798], [6.633, 4.163, 16.534], [9.398, 10.65, 23.735], [6.914, 1.894, 21.983], [8.585, 2.092, 17.807], [1.709, 10.528, 18.537], [5.65, 2.451, 12.214], [2.157, 10.464, 16.28], [5.082, 3.055, 15.539], [4.286, 3.537, 13.216], [1.374, 9.415, 15.037], [9.118, 4.807, 14.672], [8.733, 4.053, 12.704], [5.857, 1.27, 16.477], [1.924, 7.573, 14.973], [1.759, 5.208, 17.48], [2.862, 3.156, 16.243], [8.968, 9.666, 12.301], [5.521, 9.884, 18.286], [5.83, 5.952, 16.785], [2.113, 3.988, 12.198], [4.726, 8.132, 19.526], [9.982, 7.435, 13.238], [0.172, 4.856, 12.396], [8.369, 3.627, 20.172], [3.128, 3.427, 19.884], [1.72, 7.147, 18.12], [7.234, 5.262, 11.607], [9.207, 2.038, 11.957]]}, "run_times": ["melt and quench of 2 cells with the learned potential PET-MAD, 64 runs (167 atoms): 2,063 to 5,001 s each on 4 vCPUs (AMD EPYC, Intel Xeon).", "r²SCAN relaxation, 128 runs (167 atoms): 434 to 13,799 s each on 16 vCPUs (AMD EPYC, Intel Xeon).", "HSE06 single point, 4 runs (167 atoms): 563 to 1,136 s each on 16 vCPUs (AMD EPYC, Intel Xeon)."]}